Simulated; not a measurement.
{"formula": "La2Pd4Sn3Ge", "space_group": "P-4m2", "property": "Bader charges", "method": {"name": "r²SCAN, with Bader's analysis of the density", "program": "our DFT code", "known_error": "In our tests on over 100 crystals, our DFT code's and VASP's mean charges of an element differed by 0.01 e in the median, and by about 0.3 e at most, in perchlorates, where our DFT code's match a calculation with all the electrons."}, "notes": ["Sites are numbered by element in the order of the structure's list, and are given only where an element's atoms differ by 0.05 e or more.", "A Bader charge is not an oxidation state: in a salt it's usually smaller, and in an alloy it also counts how the atoms share the space.", "Our own script averages the atoms' charges, and gives any maximum of the density on a bond between two like atoms of a non-metal or metalloid to those atoms.", "Electrons between the atoms, as in an electride, count as an atom's unless the density has a maximum there.", "The values leave out spin–orbit coupling."], "values": {"mean_charges_e": {"La": 1.6, "Pd": -0.87, "Sn": 0.15, "Ge": -0.16}, "charges_of_unlike_sites_e": {"Pd1": -0.79, "Pd2": -0.78, "Pd3": -0.96, "Sn1": 0.2, "Sn2": 0.12}, "mean_basin_volumes_Å3": {"La": 23.2, "Pd": 22.1, "Sn": 22.0, "Ge": 19.7}}, "structure": {"cell": {"a": 4.584, "c": 10.489}, "sites": [["La", "2g", 0, 0.5, 0.2559], ["Pd", "1a", 0, 0, 0], ["Pd", "1b", 0.5, 0.5, 0], ["Pd", "2g", 0, 0.5, 0.6204], ["Sn", "1c", 0.5, 0.5, 0.5], ["Sn", "2g", 0, 0.5, 0.871], ["Ge", "1d", 0, 0, 0.5]], "relaxed_in": "r²SCAN", "starting_structure": "a calculated one from the Alexandria database"}, "ground_state": {"method": "r²SCAN", "program": "our DFT code", "energy_above_hull_meV_per_atom": 24, "magnetic_order": "none"}, "run_times": {"this_property": ["Our DFT code, r²SCAN single point with Bader charges (10 atoms, 384 k-points): 44 s on 4 vCPUs (AMD EPYC)."]}}